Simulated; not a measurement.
{"formula": "CuZn6Ga", "space_group": "P4/mmm", "property": "optical response and colour of a metal", "method": {"name": "r²SCAN", "program": "dft", "known_error": "In our tests on 21 metals, its reflectance near 633 nm missed the measured one by 4 percentage points in the median, but by 19 to 28 in copper, TiN and AuAl₂, and in an earlier test by 38 in VN."}, "notes": ["The spectrum is that of independent particles, without local fields or spin–orbit coupling. The free electrons' damping isn't calculated, but taken as 0.1 eV. The transitions between bands are smeared by 0.1 eV, and their lifetimes, which would smooth peaks and dips, are left out.", "A reflectance is a flat surface's at normal incidence, and the colour is that of its mirror reflection in daylight. They and ε are means over polarisations. The film is free-standing and has that mean ε, and the sunlight is AM1.5G. The sphere is far smaller than the wavelength, and a value for a range is a mean over photon energy.", "The lowest plasmon is taken as the first energy at which ε₁ rises through zero with an ε₂ under 2, or under 5 if that zero is sharp. The strongest peak of energy loss can lie far higher. Over 8 eV ε₁ often grazes zero, so the plasmon can be many eV wide, and another zero could have counted. Its energy hasn't been tested against measurement."], "structure": {"cell": {"a": 3.823, "c": 7.74}, "sites": [["Cu", "1a", 0, 0, 0], ["Zn", "1c", 0.5, 0.5, 0], ["Zn", "1d", 0.5, 0.5, 0.5], ["Zn", "4i", 0, 0.5, 0.2382], ["Ga", "1b", 0, 0, 0.5]], "relaxed_in": "r²SCAN", "starting_structure": "a calculated one from the Alexandria database"}, "values": {"unscreened_plasma_energy_of_free_electrons_eV": 9.88, "least_unscreened_plasma_energy_over_polarisations_eV": 9.44, "polarisation_of_plasmon_and_onset": "none, as they are those of the mean ε", "lowest_plasmon_eV": 12.68, "interband_onset_eV": null, "reflectance_percent": {"450 nm": 75, "550 nm": 87, "633 nm": 92, "650 nm": 92}, "permittivity_at_633_nm": {"ε1": -33, "ε2": 8.5}, "interband_ε2": {"0.5 eV": 169, "0.75 eV": 97, "1 eV": 43, "1.25 eV": 21, "1.5 eV": 14, "2 eV": 6.9, "3 eV": 10, "5 eV": 2.7}, "plasmonic_quality_−ε1/ε2_at_633_nm": 3.9, "colour_CIELAB": {"L*": 94, "a*": 2, "b*": 8, "C*": 9}, "sunlight_absorbed_by_an_opaque_piece_percent": 11, "daylight_through_a_10_nm_film_percent": 23, "width_of_hyperbolic_range_eV": 0.0, "absorption_of_a_small_sphere_in_water_um2_per_um3": {"400 to 700 nm": 8.1, "700 to 1350 nm": 0.59}, "mean_interband_ε2_from_800_to_2500_nm": 62}, "ground_state": {"method": "r²SCAN", "program": "dft", "energy_above_hull_meV_per_atom": 74, "magnetic_order": "none"}, "notes_on_the_results": {"notes": ["The free electrons' plasma energy is 9.88 eV (10.1 across c and 9.4 along c). With the transitions between bands, the lowest plasmon lies at 12.68 eV, where the mean ε₁ rises through zero and ε₂, with the free electrons' part, is 0.82.", "Up to 8 eV, the mean ε₂ of the transitions between bands has a local peak of 12 at 2.8 eV. It is already over 1 at 0.3 eV, the lowest energy that is looked at, so no onset is given. A clear window, in which it stays under 1 just above the plasmon, is looked for only where the plasmon lies under 5 eV.", "At 633 nm, depending on the polarisation, it reflects 93% across c and 91% along c, a contrast of 2 points.", "The absorption of a small sphere of it in water has no strong, clear peak between 0.5 and 5 eV, but rises to 72 μm² per μm³ by 5 eV. The sphere's plasmon needs ε₁ near −3.5 and a small ε₂."]}, "run_times": {"this_property": ["r²SCAN single point with independent-particle optics (8 atoms, 512 k-points, 92 bands, k·p interpolation between the k-points): 1.8 min on 4 vCPUs (Intel Xeon)."]}}